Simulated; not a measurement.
{"formula": "LaBiOS2", "space_group": "P4/nmm", "property": "orbital make-up of the electronic states", "method": {"name": "r²SCAN+rVV10, with Löwdin's projections of the states", "program": "our DFT code", "known_error": "In our tests on 61 crystals, our DFT code and VASP agreed within 0.05 eV on a centre and 1 point on a share nine times in ten, but another choice of orbitals often changes a share by 10 to 60% of itself, and typically moves a centre by 0.1 eV, or by 0.3 for an early metal's d and 0.7 for a metal's p."}, "notes": ["Our DFT code projects the states on free atoms' orbitals, made orthogonal by Löwdin's method, and our own script averages over energy, so counts and shares are approximate.", "A shell's centre is the mean energy of the middle 80% of its filled states, over all its element's atoms, and its marks are the means around their 10% and 90% points. Its count includes its share of the bonds, so a formally empty shell has one too.", "What a shell has below the lowest energy that is counted, as in the 2s bands of N, O and F, is left out, so its count can be short.", "Energies are from the valence-band top, and states are counted down to −12 eV, or −17 for Bi 6s. A shell may have gaps between its marks, so its centre is a mean and needn't be a level. Weight in a distant band can pull a mark far out, and the centre too.", "The shares of the highest filled and the lowest empty state are means over any states that are degenerate with them. Those within 0.3 eV can differ, since a flatter band nearby can outweigh that state.", "The rest of the states lies in shells that aren't named, such as most elements' outer s, or in no orbital, as between the atoms. Most metals' empty p shells aren't projected on, so their neighbours' counts and shares take in part of that weight.", "The d shell of La is wide enough to take in part of the neighbours' states, so its weight in the filled states can be too high.", "The f shell of La is empty in the free atom, so its count is mixed in from other states, and its weight in the filled states depends much on the projection.", "These states are calculated without spin–orbit coupling, which would split Bi 6p, and could mix or swap the make-up of the band edges.", "The remaining notes are on the crystal's structure and ground state.", "The ground state's two gaps alone don't show whether spin–orbit coupling has inverted the bands.", "Without spin–orbit coupling, the gap in r²SCAN+rVV10 of a compound of Pb, Bi or Po can be far wider than the real one, as it is in PbTe and Bi₂Te₃.", "With spin–orbit coupling a gap in r²SCAN+rVV10 is usually too narrow, unless the bands are inverted, so it needn't be nearer the real one than the gap without."], "caution": "The crystal's structure or ground state is in some doubt; see the notes after the results.", "structure": {"origin_choice": 2, "cell": {"a": 4.031, "c": 13.976}, "sites": [["La", "2c", 0.25, 0.25, 0.0895], ["Bi", "2c", 0.25, 0.25, 0.6303], ["O", "2a", 0.75, 0.25, 0], ["S", "2c", 0.25, 0.25, 0.3902], ["S", "2c", 0.25, 0.25, 0.8084]], "relaxed_in": "r²SCAN+rVV10", "starting_structure": "a calculated one from the Materials Project"}, "values": {"filled_shells": {"La 5d": {"electrons_per_atom": 1.3, "centre_eV": -2.42, "lower_mark_eV": -4.3, "upper_mark_eV": -1.3}, "La 4f": {"electrons_per_atom": 0.2, "centre_eV": -1.51, "lower_mark_eV": -2.7, "upper_mark_eV": -0.6}, "Bi 6s": {"electrons_per_atom": 1.9, "centre_eV": -10.18, "lower_mark_eV": -13.5, "upper_mark_eV": -3.7}, "Bi 6p": {"electrons_per_atom": 2.0, "centre_eV": -3.35, "lower_mark_eV": -7.1, "upper_mark_eV": -1.4}, "O 2p": {"electrons_per_atom": 4.7, "centre_eV": -1.93, "lower_mark_eV": -2.9, "upper_mark_eV": -0.8}, "S 3p": {"electrons_per_atom": 4.7, "centre_eV": -1.9, "lower_mark_eV": -4.0, "upper_mark_eV": -0.6}}, "shares_within_0.3_eV_of_the_valence_band_top_percent": {"S 3p": 69, "O 2p": 17, "Bi 6s": 6, "Bi 6p": 3, "La 4f": 1, "La 5d": 1, "the rest": 3}, "shares_within_0.3_eV_of_the_conduction_band_bottom_percent": {"Bi 6p": 64, "S 3p": 13, "O 2p": 1, "Bi 6s": 1, "La 5d": 1, "La 4f": 1, "the rest": 19}, "shares_of_the_highest_filled_state_percent": {"S 3p": 74, "Bi 6s": 19, "Bi 6p": 4, "O 2p": 1, "the rest": 1}, "shares_of_the_lowest_empty_state_percent": {"Bi 6p": 66, "S 3p": 9, "O 2p": 1, "La 4f": 1, "the rest": 22}}, "ground_state": {"method": "r²SCAN+rVV10", "program": "our DFT code", "energy_above_hull_meV_per_atom": 0, "magnetic_order": "none"}, "notes_on_the_results": {"notes": ["The remaining notes are on the crystal's structure and ground state.", "Learned potentials relaxed some other structures of this formula and put them higher, and DFT didn't calculate them, so one may still be lower."]}, "run_times": {"this_property": ["Our DFT code, r²SCAN+rVV10 single point with density of states (10 atoms, 108 k-points, 784-point k-mesh for the density of states): 19 s on 16 vCPUs (AMD EPYC)."]}}